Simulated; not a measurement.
{"formula": "BaAl2Ti2O8", "space_group": "P-3", "property": "Seebeck coefficient against doping and temperature", "of": {"carriers": "holes"}, "method": {"name": "Boltzmann equation at a constant relaxation time, on r²SCAN's bands with spin–orbit coupling", "program": "The DFT code and BoltzTraP2 26.3.1", "known_error": "In our only tests with gaps over 1 eV in r²SCAN, on three oxides and TiCoSb, whose gaps reach 2.2 eV, it fell short of all 14 measured coefficients, typically by a third."}, "notes": ["BoltzTraP2 interpolated the bands from 153 k-points that symmetry leaves distinct, and misses further points near the edges by about 1 meV.", "Each mass is that of one parabolic band with as many holes and the same conductivity or Seebeck coefficient.", "The values without an axis are for grains of all orientations side by side.", "While one sign of carrier conducts, the coefficient depends on how the relaxation time changes with energy, and not on its length. The second set of values has scattering in proportion to the density of states, which in doped crystals missed measurements by more, nearly always falling short, and sometimes had the wrong sign.", "Doping only moves the Fermi level in the static crystal's bands, which is crude at 10²¹ per cm³. Phonon drag and polarons are left out, and whether the crystal can be so doped or so heated isn't calculated.", "The remaining notes are on the crystal's structure and ground state.", "In a wide-gap oxide of Ti, V, Nb, Ta, Mo or W, the gap in r²SCAN is typically 0 to 15% below the measured edge of absorption, by our tests."], "caution": "Some of these results are doubtful; see the notes after them.", "structure": {"cell": {"a": 5.543, "c": 7.996}, "sites": [["Ba", "1a", 0, 0, 0], ["Al", "2d", "1/3", "2/3", 0.2791], ["Ti", "2d", "1/3", "2/3", 0.716], ["O", "2d", "1/3", "2/3", 0.4961], ["O", "6g", 0.0062, 0.4122, 0.2012]], "relaxed_in": "r²SCAN", "starting_structure": "a calculated one, made by putting other elements into a structure from the Materials Project or the Crystallography Open Database and relaxing it with the learned potential PET-OMat"}, "values": {"net_doping_per_cm3": [1e+18, 1e+19, 1e+20, 1e+21], "seebeck_coefficient_microvolt_per_K": {"300 K": [783, 584, 387, 196], "600 K": [850, 652, 453, 256], "900 K": [879, 681, 482, 284]}, "seebeck_coefficient_with_scattering_by_density_of_states_microvolt_per_K": {"300 K": [734, 535, 339, 154], "600 K": [815, 616, 418, 223], "900 K": [857, 659, 461, 264]}, "seebeck_coefficient_by_axis_microvolt_per_K": {"a": {"300 K": [744, 546, 348, 155], "600 K": [823, 625, 426, 232], "900 K": [874, 676, 478, 282]}, "c": {"300 K": [798, 600, 402, 209], "600 K": [858, 659, 461, 262], "900 K": [880, 682, 484, 284]}}, "conductivity_over_relaxation_time_1e18_per_ohm_m_s": {"300 K": [0.0057, 0.057, 0.56, 5.3], "600 K": [0.0042, 0.042, 0.42, 4.1], "900 K": [0.0033, 0.033, 0.33, 3.2]}, "conductivity_over_relaxation_time_by_axis_1e18_per_ohm_m_s": {"a": {"300 K": [0.0024, 0.024, 0.24, 2.0], "600 K": [0.0014, 0.014, 0.14, 1.2], "900 K": [0.00097, 0.0097, 0.097, 0.92]}, "c": {"300 K": [0.012, 0.12, 1.2, 12], "600 K": [0.01, 0.1, 0.99, 9.7], "900 K": [0.0079, 0.079, 0.78, 7.6]}}, "fermi_level_below_the_valence_band_top_eV": {"300 K": [-0.18, -0.12, -0.06, 0.01], "600 K": [-0.41, -0.29, -0.17, -0.04], "900 K": [-0.66, -0.48, -0.3, -0.12]}, "conductivity_mass_in_electron_masses": {"300 K": [5.0, 5.0, 5.0, 5.3], "600 K": [6.7, 6.7, 6.7, 6.9], "900 K": [8.6, 8.6, 8.6, 8.9]}, "seebeck_mass_in_electron_masses": {"300 K": [9.4, 9.4, 9.4, 9.2], "600 K": [7.9, 7.9, 7.9, 7.7], "900 K": [6.6, 6.6, 6.6, 6.4]}, "highest_power_factor_over_relaxation_time_1e10_W_per_m_K2_s": {"300 K": 20, "600 K": 27, "900 K": 25}, "doping_at_that_power_factor_per_cm3": {"300 K": 1e+21, "600 K": 1e+21, "900 K": 1e+21}, "seebeck_coefficient_at_that_power_factor_microvolt_per_K": {"300 K": 196, "600 K": 256, "900 K": 284}, "gap_of_these_bands_eV": 5.29}, "ground_state": {"method": "r²SCAN", "program": "dft", "energy_above_hull_meV_per_atom": 60, "magnetic_order": "none"}, "notes_on_the_results": {"notes": ["The bands have a gap of 5.29 eV, against a gap of 5.29 eV without spin–orbit coupling.", "Within 0.3 eV of their top, the valence bands have maxima at L (3 valleys), at a point near k = (0.27, 0.19, 0.46) (6 valleys, 0.08 eV lower), at a point near k = (0.33, 0.33, 0.42) (2 valleys, 0.11 eV lower) and at a point near k = (0.67, −0.33, 0.35) (2 valleys, 0.23 eV lower). Here k is in the reciprocal axes of the conventional cell. Valleys with a barrier of under 15 meV between them count as one.", "The highest power factor is sought among the dopings of 10¹⁷ to 10²¹ per cm³ that give the coefficient the carriers' own sign, and leave the Fermi level within 0.5 eV of the gap. At 300, 600 and 900 K it is still rising at one of those limits."]}, "run_times": {"this_property": ["r²SCAN+SOC single point with band energies, 2 runs (13 atoms, 48 k-points): 15 s (bands at 38 k-points) and 26 s (bands at 147 k-points) on 16 vCPUs (Intel Xeon).", "BoltzTraP2, band interpolation and Boltzmann transport (13 atoms, 18 bands, 153 irreducible k-points): 6 s on 4 vCPUs (AMD EPYC).", "BoltzTraP2, band interpolation and search for valleys (13 atoms, 18 bands, 153 irreducible k-points): 3 s on 4 vCPUs (AMD EPYC).", "Together these used 12 vCPU-minutes."]}}